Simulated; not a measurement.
{"formula": "YS", "space_group": "Fm-3m", "property": "vacancy", "of": {"defect": "Y vacancy", "charge": 0}, "method": {"name": "r²SCAN supercell, relaxed in a fixed cell", "program": "dft", "known_error": "In 25 pure metals the vacancy's energy was 0.3 eV from the measured one on average and up to 1.1 eV off; no alloy or metallic compound was checked, and of magnetic compounds only two oxides, whose O vacancies were 0.3 and 0.9 eV too high."}, "notes": ["It is in a supercell of 54 atoms that repeats every 11.7 Å.", "Its cell was run without spin, so no moment was looked for.", "In the compound the chemical potential of Y is at most its element's, and wherever it is lower, the vacancy costs less by as much."], "caution": "Some of these results are doubtful; see the notes after them.", "values": {"formation_energy_with_its_atom_put_in_its_element_eV": 1.05, "the_same_with_no_atom_moved_eV": 1.17, "element_as": "hcp Y (space group P6_3/mmc, ferromagnetic in r²SCAN, unlike the real metal; the moments lower that metal by about 40 meV per Y atom)", "change_of_net_moment_muB": null}, "structure": {"cell": {"a": 5.526}, "sites": [["Y", "4a", 0, 0, 0], ["S", "4b", 0.5, 0.5, 0.5]], "relaxed_in": "r²SCAN", "starting_structure": "a measured one from the Crystallography Open Database"}, "ground_state": {"method": "r²SCAN", "program": "dft", "energy_above_hull_meV_per_atom": 0, "magnetic_order": "none"}, "notes_on_the_results": {"notes": ["The energy with no atom moved is rough, since it adds the gain by relaxing as found on the relaxation's coarser k-points.", "Relaxing moves the nearest atoms: 6 S by 0.03 Å outwards.", "The final run's finer k-points lowered the vacancy's energy by 0.17 eV, which is included. A learned potential (PET-OMat) gave DFT its first guess, and found no other low minimum by pushing the atoms around this vacancy."]}, "run_times": {"this_property": ["The learned potential PET-OMat, relaxations of a supercell with a vacancy (53 atoms, 1 defect position): 29 s on 16 vCPUs (AMD EPYC).", "r²SCAN relaxation in a fixed cell, 2 runs (16 k-points): 10 s (53 atoms, 5 steps) and 14 s (54 atoms, 4 steps) on 16 vCPUs (AMD EPYC).", "r²SCAN single point, 3 runs: from 4 s (2 atoms, 432 k-points) to 17 s (53 atoms, 16 k-points) on 4 vCPUs (AMD EPYC), summing to 26 s.", "r²SCAN single point (53 atoms, 5×5×5 k-mesh): 16 s on 16 vCPUs (AMD EPYC).", "Together these used 20 vCPU-minutes.", "Its runs, timed or not, include those on the perfect crystal, but not any shared ones behind its element's energy."]}}